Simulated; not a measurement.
{"film": "TiSi", "face": "TiSi(210)", "precursor": "Ti(C6H6)2", "co_reactants": ["SiH4", "H2"], "abbreviations": {"C6H6": "benzene, C6H6"}, "about": "A calculated cycle of thermal atomic layer deposition (ALD), in growth on one face of the film itself, so it says nothing of nucleation on another material. Its values are calculated, and use a measurement only where they say so. The precursor and the process may never have been tried, and volatility wasn't calculated. * marks an adsorbed species, (g) a gas and (s) a solid. Formulas show which atoms are joined, and no multiple bonds.", "caveat": "In rev-vdW-DF2's tests of this slab with Cl, CO and an adatom, a finer k-mesh than the energies' moved an energy of adsorption by up to 0.005 eV (0.3%), a wider cell (where the site was the same) by 0.006 eV (0.4%), and more held layers by 0.03 eV (1.6%), where the percentages are of those energies' mean size.", "series": ["Thermal ALD on TiSi(210) with SiH4 and then H2, in which the metal's precursor changes", "Thermal ALD on TiSi(210) from Ti(C6H6)2, in which the co-reactant changes", "Thermal ALD from Ti(C6H6)2 and SiH4 and then H2, in which the film or its face changes"], "conditions": "Ti(C6H6)2 at 10 Pa for 2 s, then SiH4 at 100 Pa for 10 s, then H2 at 100 Pa for 10 s, each followed by 5 s in vacuum.", "method": {"slab": "The slab was cut from the crystal at rev-vdW-DF2's lattice (a = 6.520, b = 3.632, c = 4.994 Å), and is 8.2 Å thick, with its lowest 56% of atoms held and Si outermost. In rev-vdW-DF2 it had the lowest surface energy of 38 endings of 9 low-index faces that aren't polar, each in its smallest cell, at chemical potentials midway between those of the film's equilibria with its two neighbouring solids.", "dft": "Plane-wave PAW DFT in our DFT code. Each adsorbed fragment and each step was calculated alone on a slab about 11 to 14 Å wide. Learned potentials proposed poses and paths, and rev-vdW-DF2 gave the structures and the adsorbates' harmonic vibrations. r²SCAN+rVV10, optB88-vdW and RPBE are single points on those. optB88-vdW is close kin to rev-vdW-DF2, so their agreement shows little. RPBE has no dispersion, and can leave a molecule unbound on those structures, which acts as a false barrier to its landing, so its kinetics means little for bulky precursors.", "network": "The steps were listed by rule: the loss of each ligand, the scissions of small fragments, chosen transfers of H and of ligands, and the ways to volatile products. A step outside that list may be faster. A metal complex or silane that any of our cycles doses is taken only in the pose in which it lands, even where a step makes it on the face. Some have a form that is lower by 0.2 to about 2 eV, so such a step can be far too slow. A larger ligand breaks down only by the one or two routes that a rough search with the learned potential PET-MAD found easiest, and takes H in one order. That choice matters: for one Ru precursor, adding other cycles' carbon fragments cut the growth 7 to 600 times, and the precursor's own deposition thousands of times.", "rates": "Harmonic transition-state theory, on the adsorbates' own modes less a saddle's lowest, with those under 50 cm⁻¹ raised to that, and ideal gases with their full entropy. There's no tunnelling, and equivalent paths count once. Diffusion and a molecule's landing in its adsorbed state are assumed to have no barrier. An atom joins or leaves a solid, with no barrier, as a bare adatom. On a flat face a lone one usually lies well above the solid, so the last ligand may leave more easily at a real step or island. A metal atom can also do so with one of the face's O, as at a kink, and in a further run with one halogen. Either can give etching, which may or may not be real. Where DFT's layers of a compound film's own elements, or of Al or Zn, gather into islands, atoms also pass straight between those and the solids, which can speed etching as well as growth, though a step's values are a lone adatom's. Other atoms first have to leave theirs.", "simulation": "Our own mean-field rate equations, with 15 sites a nm² and nothing fitted to measurements, ran from the clean face for up to 100 cycles. Residues can go on building up for thousands, so even a growth that isn't marked as still changing may later fall, or stop. By-products never return, one with a metal, Si or B but no C or H leaves no faster than its vapour pressure in that functional allows (where it isn't also a reactant, and the calculated solids and 100 Pa of O2 can make it up; RPBE's is often many powers of ten above the others', and can give false etching), and the face keeps its structure. In a cycle, residues stay on top and block the face, and a solid that their chemical potentials favour is only noted. The precursor was also run by itself, on the steps that all its cycles on this face share, and once more with its metal's carbides, nitrides, oxides and phosphides free to grow and one atomic layer of the film within reach. Any carbon of its own can also become graphite, with no barrier, in a third such run, and in no other. In those three its own O, and its N except on a nitride, are crowded as its other fragments are. No other solid has a surface of its own, so the model can miss the growth of an oxide that ends a real window. The cycles ended sooner only where they repeated exactly, or were very slow to integrate. Any others are marked as still changing if their deposit varied by over 5% plus 0.005 atoms a nm² in the last 30, unless they swing. A swing's mean can depend on the time steps. The metal and each calculated compound of the film's two elements can grow, with no barrier to nucleation or to mixing, though a bare metal atom reaches a compound only through its pure solid, and one atomic layer of the earlier film can react in each cycle, or in the whole of a reactant's run by itself. Many windows rest on that depth. Si or B that nothing takes up stays adsorbed, so its dose limits itself by assumption. Bare foreign adatoms that are under 1e-20 a site name no solid, unless the face also holds islands of them, or bare carbon chains.", "crowding": "A fragment's binding weakens as in DFT's layers of it, or of one with the same two or more atoms other than H, and steeply beyond the densest, which a small cell can make too sharp for a large ligand. Any other, and NH3, is raised by the layer's spreading pressure times its van der Waals footprint, and if it's volatile by at most its binding. Any attraction in DFT's layers is left out, unless single atoms gather into islands. A gas with a calculated vapour pressure counts as volatile above 1e-4 Pa, a sharp switch that can itself start or stop the growth. Only this cycle's own layers lend their curves, so another cycle on this face may crowd the same fragment differently. A molecule that may lie on top of the layer takes almost no room, so one that evaporates slowly can pile up past a layer. A metal complex's saddle is raised as its reactants are, and any other by the mean of its two sides. There are no hydrogen bonds between unlike species, so NH3 and H2O are hindered too much. In 5678 of our rev-vdW-DF2 calculations of a fragment or a saddle in a layer of another, made after this rule was chosen, the mean rise was 0.52 eV, and 0.80 eV by this rule, whose mean error was 0.50 eV (77% of the rises' mean size). 40% of those layers were of O, CO, Cl or F, and 75% on pure metals. A full layer can jam, since a step's products need their whole size in it, which can give a false lack of growth. Growth can be very sensitive to those sizes: making one residue 7% smaller cut one cycle's a hundredfold, and giving fragments that differ only in H their own sizes, in place of one, moved some onsets by over 200 K, in several functionals alike. The model also assumes that H crowds only H, that bare metal atoms crowd only each other, that a co-reactant's own O, N, halogen, Si, B, Al or Zn species crowd only each other (but for O beside a halide or oxide precursor), and that all the rest crowd each other. In DFT's layers those groups do crowd each other. The assumption stands in for a real layer's defects and for reactions on top of it, so the groups' amounts can add up to more than a real face holds. One further run has a single group. Where a layer was calculated in two cells, and its lone fragment binds more strongly in the wider one than in the narrower, that gain is left out, as is any smaller repulsion."}, "checks_against_measurements": ["This model missed our pass mark against published processes (70% of each outcome right, and temperatures within 50 K, better than guessing their median and 75% in order). So did an earlier version, whose cases guided its changes. It ran at its own doses, on flat faces, and is fitted to no case, but wasn't built blind to any. Growth counted, self-limited or not, at any temperature that the paper tried, unless one foreign solid stayed favoured. The figures are rev-vdW-DF2's. Its new cases are too few for a pass. Of 6 processes that grew the metal, it grew it in 3, but all of those are just old cases with one more dose. In 6 that grew an oxide or a nitride, it grew no metal, but nothing else either. For 7 precursors, its temperatures of decomposition were a mean 219 K from the published ones (42% of the absolute temperature; +162 K with its sign), or 120 K (23%; +40 K) if their carbon can become graphite, against 85 K for guessing their median. Many of the published ones are only upper bounds, and one is disputed. On the old cases, which are no test of the changes, it grew the metal in 19 of the 24 that did (RPBE in 4, and rev-vdW-DF2 in 2 if every adsorbate crowds every other), and wrongly in 3 of the 11 that didn't. It was off by 78 K (16%; +58 K) in 18 lowest reported temperatures of growth, against 47 K for guessing, and by 267 K (50%; +255 K) in 8 of decomposition, or 126 K (24%; +37 K) with graphite, against 86 K. Temperatures outside 50 to 650 °C count as those ends, and without graphite 9 of the 15 precursors didn't decompose below 650 °C. Most of the processes that grew the metal burn the ligands of Ru, Rh or Ir, and none confirms the model's growth from a chloride, or of a silicide or an aluminide.", "The model also missed our pass mark on published processes for Co, Cu, Ni, Pt, W and four nitrides, with no silicide or aluminide among them. They were listed beforehand, but the model was then changed after runs on closely related cycles, and a few weren't calculated. In rev-vdW-DF2 it grew the metal in 13 of 15 that did (7 if every adsorbate crowds every other, and 4 in RPBE), though two of those were only a Cu precursor's own decomposition. The count stayed at 13 until more of nitrogen's steps were added, which made it 14, but that came after these results had been seen, so the gain is no test. It grew the metal in just 2 of 12 more that had been set aside as poorer tests. It grew a conducting nitride in 2 of 10 that did, and only from 450 °C. Of 28 that gave an oxide, another nitride or nothing, it wrongly grew the conductor in 11 (4 with that crowding), and nothing in 14. With O₂ or O₃ as the only co-reactant, all 12 processes of Co, Cu, Ni and W really gave oxides, but it gave the metal in 7. It was off by a mean 122 K (23% of the absolute temperature; +89 K with its sign) in 11 lowest reported temperatures of growth, most of all on the nitrides, against 79 K for guessing their median. In 11 temperatures of decomposition, many only bounds and none on Cu or Ni, it was off by 264 K (51%; +264 K), or 135 K (26%; +84 K) with graphite, against 66 K. Those figures count as 650 °C the 2 that didn't grow below that, and the 7 that didn't decompose (1 with graphite).", "Against the tabulated enthalpies of 26 whole reactions of 12 precursors (halides, carbonyls and RuO₄), for each molecule of precursor, the mean absolute error was 1.57 eV (47% of the mean size) in rev-vdW-DF2, 1.59 (47%) in r²SCAN+rVV10, 1.94 (57%) in optB88-vdW and 1.76 (52%) in RPBE. Every one was too far uphill in every method, so the methods' spread doesn't show this error. VASP repeated three of them in all but RPBE, and was a further 0.05 to 0.36 eV uphill (2% to 13% of the error). In rev-vdW-DF2, 93 differences between them of over 0.3 eV (5.1 on average) were 15% off, and 95% had the right sign. So rev-vdW-DF2 missed our pass mark (0.5 eV and 15%). For 3 that burn two precursors' ligands, the mean absolute error was 5.53 eV (8.9% of the mean size) in rev-vdW-DF2, 4.46 (7.1%) in r²SCAN+rVV10, 5.67 (9.1%) in optB88-vdW and 4.88 (7.8%) in RPBE. So rev-vdW-DF2 missed our pass mark (the same).", "Against 15 barriers of small molecules on Ru, Rh, Ir and NiAl, derived from measurements (three are those of functionals that match molecular beams, one of them RPBE), the mean absolute error was 0.41 eV (46% of the mean size) in rev-vdW-DF2, 0.50 (55%) in r²SCAN+rVV10, 0.35 (39%) in optB88-vdW and 0.16 (18%) in RPBE. On average rev-vdW-DF2 put the 7 from the gas 0.56 eV (77%) too low, the 5 splittings on the surface 0.29 eV (31%) too low and the 3 recombinations 0.28 eV (22%) too high. In rev-vdW-DF2, 29 differences between them of over 0.2 eV (0.87 on average) were 58% off, and 86% had the right sign. So rev-vdW-DF2 missed our pass mark (0.2 eV and 25%, with differences under 50% off and 85% right in sign). RPBE met it. Trends between faces are barely tested. No measured case had a halogen, a precursor or a large ligand, or was on Mo or a silicide.", "Against 9 binding energies of H, O and small molecules on Ru, Rh and Ir, derived from measurements, the mean absolute error was 0.33 eV (29% of the mean size) in rev-vdW-DF2, 0.49 (43%) in r²SCAN+rVV10, 0.33 (29%) in optB88-vdW and 0.29 (25%) in RPBE. In rev-vdW-DF2, all of them were too strong. RPBE's error is mostly that of NH₃ and two alkanes, which it binds too weakly or not at all. In rev-vdW-DF2, 7 differences between them of over 0.2 eV (0.61 on average) were 25% off, and 100% had the right sign. So rev-vdW-DF2 missed our pass mark (0.2 eV and 25%, with differences under 50% off and 85% right in sign). Trends between faces are barely tested. No measured case had a halogen, a precursor or a large ligand, or was on Mo or a compound."], "this_network": {"fragments": 57, "steps": {"with a saddle": 67, "with no saddle on their lowest proposed path": 1, "with an estimated top": 1}, "layers": 11}, "how_steps_are_given": "Each functional's list is the reaction energy and the barrier (electronic, in eV), and log10 of the rate constant per second at 200, 300 and 400 °C. All are for the bare face, and count from reactants that lie apart, so crowding changes them. A rate is the constant times each reactant's coverage, and a landing's is for one site at its dose's pressure. The bonds and the prefactor are rev-vdW-DF2's, and the prefactor goes with the electronic barrier at 300 °C. The lists of fastest steps rank only scissions, chosen transfers and desorption, and not additions or most other reverse steps, which may be faster.", "cycle": {"simulation": "rev-vdW-DF2's at 400 °C", "outcome": "self-limited growth, off the film's composition, with solid SiC favoured", "its last cycle's balance for each Ti atom, to two figures, without traces but with side reactions, which an endless supply of gas can make huge": "Ti(C6H6)2(g) + 2 SiH4(g) → TiSi2(s) + 1.8 C6H6(g) + 0.21 C2H4(g) + 0.12 C2H2(g) + 2.8 H2(g) + 0.63 CH4(g)", "route": "One closed route along that cycle's net flows, for one unit of TiSi2. Others run beside it, so its net reaction needn't be the balance. On balance this route takes up no H2.", "net": {"reaction": "Ti(C6H6)2(g) + 2 SiH4(g) → TiSi2(s) + 2 C6H6(g) + 4 H2(g)", "electronic energy, and free energy at 200, 300 and 400 °C with each gas at 1 bar, in eV": {"rev-vdW-DF2": [-1.96, -3.64, -3.96, -4.3], "r²SCAN+rVV10": [-1.81, -3.48, -3.81, -4.15], "optB88-vdW": [-1.65, -3.32, -3.65, -3.99], "RPBE": [-2.01, -3.69, -4.01, -4.35]}, "agreement": "The functionals agree on the sign at 300 °C, where they differ by up to 0.36 eV, or 9% of its mean size.", "by_other_methods": {"about": "Enthalpy at 298 K, partly from measurement. The gases and the solid's free atoms are in each method, in Gaussians, with rev-vdW-DF2's vibrations. The atoms condense by their elements' measured enthalpies of sublimation (CRC Handbook, 2000), and a compound forms from its elements in rev-vdW-DF2. It has no spin–orbit coupling, whose lowering of a heavy atom would put deposition further downhill. No rate or simulation uses it. Against the tabulated enthalpies of 12 reductions of gaseous halides and oxides by H₂, the mean absolute error was 0.46 eV (20% of the mean size) in ωB97M-V, 0.55 (23%) in ωB97M(2) and 0.35 (15%) in CCSD(T). So ωB97M-V missed our pass mark (0.5 eV and 15%). On the 26 reactions by which the slabs' methods were checked, the mean absolute error was 0.72 eV (21% of the mean size) in ωB97M-V, 0.85 (25%) in ωB97M(2) and 0.32 (9.4%) in CCSD(T). On the 3 that burn ligands, the mean absolute error was 1.68 eV (2.7% of the mean size) in ωB97M-V, 1.68 (2.7%) in ωB97M(2) and 0.32 (2.1%) in CCSD(T) (on the 1 that gave a value). No scored case had Rh or Ir.", "enthalpy_at_25_°C_eV": {"CCSD(T)": -2.06, "ωB97M-V": -2.81, "ωB97M(2)": -2.08}}}, "doses": [{"dose": "Ti(C6H6)2", "sum": "Ti(C6H6)2(g) → Ti(cyclo[CCHCHCHCHCH])* + CCHCHCHCC* + 2 H2(g)", "steps": [{"step": "Ti(C6H6)2(g) → Ti(C6H6)2*", "rev-vdW-DF2": [-1.03, 0.0, 3.8, 3.7, 3.7], "r²SCAN+rVV10": [-1.09, 0.0, 3.8, 3.7, 3.7], "optB88-vdW": [-1.11, 0.0, 3.8, 3.7, 3.7], "RPBE": [0.09, 0.09, -1.6, -1.2, -0.8]}, {"step": "Ti(C6H6)2* → Ti(cyclo[CCHCHCHCHCH])(C6H6)* + H*", "rev-vdW-DF2": [-0.67, 0.26, 10.1, 10.3, 10.4], "r²SCAN+rVV10": [-0.58, 0.38, 8.8, 9.3, 9.6], "optB88-vdW": [-0.49, 0.39, 8.6, 9.1, 9.4], "RPBE": [0.49, 1.09, 1.2, 3.0, 4.2], "bonds_at_the_saddle": "C–H 1.46 Å", "log10_prefactor": 12.6}, {"step": "Ti(cyclo[CCHCHCHCHCH])(C6H6)* → Ti(C6H6)* + cyclo[CCHCHCHCHCH]*", "rev-vdW-DF2": [0.04, 0.35, 8.5, 9.2, 9.6], "r²SCAN+rVV10": [-0.05, 0.35, 8.5, 9.1, 9.6], "optB88-vdW": [-0.07, 0.32, 8.7, 9.4, 9.8], "RPBE": [-0.43, 0.31, 8.8, 9.5, 9.9], "bonds_at_the_saddle": "Ti–C 3.23 Å", "log10_prefactor": 12.2}, {"step": "Ti(C6H6)* → Ti(cyclo[CCHCHCHCHCH])* + H*", "rev-vdW-DF2": [-0.08, 1.06, 2.8, 4.5, 5.7], "r²SCAN+rVV10": [-0.05, 1.14, 1.9, 3.8, 5.2], "optB88-vdW": [0.06, 1.11, 2.3, 4.1, 5.4], "RPBE": [0.33, 1.15, 1.8, 3.7, 5.1], "bonds_at_the_saddle": "C–H 1.71 Å", "log10_prefactor": 13.8}, {"step": "cyclo[CCHCHCHCHCH]* → cyclo[CCCHCHCHCH]* + H*", "rev-vdW-DF2": [0.36, 0.97, 4.4, 6.0, 7.1], "r²SCAN+rVV10": [0.41, 1.06, 3.4, 5.1, 6.4], "optB88-vdW": [0.44, 1.01, 4.0, 5.6, 6.7], "RPBE": [0.45, 0.95, 4.6, 6.1, 7.2], "bonds_at_the_saddle": "C–H 1.68 Å", "log10_prefactor": 14.4}, {"step": "cyclo[CCCHCHCHCH]* → CCHCHCHCHC*", "rev-vdW-DF2": [-0.08, 1.04, 2.7, 4.5, 5.8], "r²SCAN+rVV10": [-0.1, 1.18, 1.2, 3.3, 4.8], "optB88-vdW": [-0.04, 1.09, 2.2, 4.1, 5.4], "RPBE": [0.34, 1.28, 0.1, 2.4, 4.0], "bonds_at_the_saddle": "C–C 1.90 Å", "log10_prefactor": 13.6}, {"step": "CCHCHCHCHC* → CCHCHCHCC* + H*", "rev-vdW-DF2": [0.48, 1.33, 0.8, 3.0, 4.6], "r²SCAN+rVV10": [0.55, 1.43, -0.2, 2.2, 3.9], "optB88-vdW": [0.51, 1.41, 0.0, 2.3, 4.0], "RPBE": [0.61, 1.41, 0.0, 2.3, 4.0], "bonds_at_the_saddle": "C–H 1.63 Å", "log10_prefactor": 14.7}, {"step": "2 H* → H2*", "times": "2", "rev-vdW-DF2": [0.11, 0.74, 6.3, 7.6, 8.5], "r²SCAN+rVV10": [0.14, 0.79, 5.8, 7.2, 8.2], "optB88-vdW": [0.07, 0.74, 6.3, 7.6, 8.6], "RPBE": [-0.01, 0.69, 6.8, 8.0, 8.9], "bonds_at_the_saddle": "H–H 1.36 Å", "log10_prefactor": 14.1}, {"step": "H2* → H2(g)", "times": "2", "rev-vdW-DF2": [0.38, 0.38, 11.3, 11.9, 12.2], "r²SCAN+rVV10": [0.42, 0.42, 10.9, 11.5, 12.0], "optB88-vdW": [0.36, 0.36, 11.6, 12.1, 12.4], "RPBE": [0.17, 0.17, 13.0, 13.1, 13.1], "log10_prefactor": 15.2}]}, {"dose": "SiH4", "sum": "2 SiH4(g) → 4 H2(g) + 2 Si*", "steps": [{"step": "SiH4(g) → SiH4*", "times": "2", "rev-vdW-DF2": [-1.13, 0.0, 5.2, 5.1, 5.1], "r²SCAN+rVV10": [-1.2, 0.0, 5.2, 5.1, 5.1], "optB88-vdW": [-1.04, 0.0, 5.2, 5.1, 5.1], "RPBE": [-0.48, 0.0, 5.2, 5.1, 5.1]}, {"step": "SiH4* → SiH3* + H*", "times": "2", "rev-vdW-DF2": [-0.07, 0.27, 11.2, 11.6, 11.9], "r²SCAN+rVV10": [-0.09, 0.32, 10.7, 11.2, 11.5], "optB88-vdW": [-0.02, 0.3, 10.9, 11.4, 11.7], "RPBE": [0.03, 0.3, 11.0, 11.4, 11.7], "bonds_at_the_saddle": "Si–H 2.15 Å", "log10_prefactor": 14.0}, {"step": "SiH3* → SiH2* + H*", "times": "2", "rev-vdW-DF2": [0.07, 0.23, 11.3, 11.6, 11.9], "r²SCAN+rVV10": [0.11, 0.27, 10.8, 11.2, 11.6], "optB88-vdW": [0.09, 0.26, 10.9, 11.3, 11.6], "RPBE": [0.13, 0.25, 11.0, 11.4, 11.7], "bonds_at_the_saddle": "Si–H 1.98 Å", "log10_prefactor": 13.6}, {"step": "SiH2* → SiH* + H*", "times": "2", "rev-vdW-DF2": [0.24, 0.61, 7.6, 8.7, 9.4], "r²SCAN+rVV10": [0.31, 0.66, 7.2, 8.3, 9.1], "optB88-vdW": [0.26, 0.64, 7.3, 8.4, 9.2], "RPBE": [0.34, 0.63, 7.5, 8.6, 9.3], "bonds_at_the_saddle": "Si–H 2.12 Å", "log10_prefactor": 14.1}, {"step": "SiH* → Si* + H*", "times": "2", "rev-vdW-DF2": [-0.08, 0.28, 10.8, 11.2, 11.5], "r²SCAN+rVV10": [-0.12, 0.32, 10.4, 10.9, 11.3], "optB88-vdW": [-0.01, 0.36, 9.9, 10.5, 10.9], "RPBE": [-0.06, 0.32, 10.3, 10.8, 11.2], "bonds_at_the_saddle": "Si–H 2.03 Å", "log10_prefactor": 13.7}, {"step": "2 H* → H2*", "times": "4", "values": "as above"}, {"step": "H2* → H2(g)", "times": "4", "values": "as above"}]}, {"dose": "H2", "sum": "Ti(cyclo[CCHCHCHCHCH])* + CCHCHCHCC* + 2 H2(g) + 2 Si* → TiSi2(s) + 2 C6H6(g)", "steps": [{"step": "Ti(cyclo[CCHCHCHCHCH])* → Ti* + cyclo[CCHCHCHCHCH]*", "rev-vdW-DF2": [1.95, 2.17, -9.7, -5.6, -2.7], "r²SCAN+rVV10": [1.89, 2.15, -9.5, -5.4, -2.5], "optB88-vdW": [1.78, 1.98, -7.7, -4.0, -1.3], "RPBE": [1.75, 2.01, -8.0, -4.2, -1.5], "bonds_at_the_saddle": "Ti–C 3.07 Å", "log10_prefactor": 13.5}, {"step": "H2(g) → H2*", "times": "2", "rev-vdW-DF2": [-0.38, 0.0, 5.8, 5.7, 5.7], "r²SCAN+rVV10": [-0.42, 0.0, 5.8, 5.7, 5.7], "optB88-vdW": [-0.36, 0.0, 5.8, 5.7, 5.7], "RPBE": [-0.17, 0.0, 5.1, 5.0, 5.0]}, {"step": "H2* → 2 H*", "times": "2", "rev-vdW-DF2": [-0.11, 0.64, 7.4, 8.4, 9.1], "r²SCAN+rVV10": [-0.14, 0.65, 7.3, 8.3, 9.0], "optB88-vdW": [-0.07, 0.67, 7.1, 8.1, 8.8], "RPBE": [0.01, 0.71, 6.7, 7.8, 8.6], "bonds_at_the_saddle": "H–H 1.36 Å", "log10_prefactor": 14.0}, {"step": "CCHCHCHCC* + H* → CCHCHCHCHC*", "rev-vdW-DF2": [-0.48, 0.86, 4.6, 6.2, 7.2], "r²SCAN+rVV10": [-0.55, 0.88, 4.4, 6.0, 7.1], "optB88-vdW": [-0.51, 0.9, 4.1, 5.8, 6.9], "RPBE": [-0.61, 0.8, 5.2, 6.7, 7.7], "bonds_at_the_saddle": "C–H 1.63 Å", "log10_prefactor": 13.7}, {"step": "CCHCHCHCHC* → cyclo[CCCHCHCHCH]*", "rev-vdW-DF2": [0.08, 1.12, 2.1, 4.2, 5.6], "r²SCAN+rVV10": [0.1, 1.28, 0.4, 2.8, 4.4], "optB88-vdW": [0.04, 1.13, 2.0, 4.1, 5.6], "RPBE": [-0.34, 0.95, 4.0, 5.7, 6.9], "bonds_at_the_saddle": "C–C 1.90 Å", "log10_prefactor": 14.0}, {"step": "cyclo[CCCHCHCHCH]* + H* → cyclo[CCHCHCHCHCH]*", "rev-vdW-DF2": [-0.36, 0.6, 6.8, 8.0, 8.7], "r²SCAN+rVV10": [-0.41, 0.65, 6.3, 7.6, 8.4], "optB88-vdW": [-0.44, 0.57, 7.2, 8.3, 9.0], "RPBE": [-0.45, 0.5, 8.0, 8.9, 9.5], "bonds_at_the_saddle": "C–H 1.68 Å", "log10_prefactor": 13.3}, {"step": "cyclo[CCHCHCHCHCH]* + H* → C6H6*", "times": "2", "rev-vdW-DF2": [-0.13, 1.06, 3.0, 5.0, 6.4], "r²SCAN+rVV10": [-0.13, 1.11, 2.4, 4.5, 6.0], "optB88-vdW": [-0.23, 1.01, 3.5, 5.4, 6.7], "RPBE": [-0.58, 0.54, 8.5, 9.5, 10.2], "bonds_at_the_saddle": "C–H 1.72 Å", "log10_prefactor": 14.3}, {"step": "C6H6* → C6H6(g)", "times": "2", "rev-vdW-DF2": [0.65, 0.65, 9.1, 10.1, 10.8], "r²SCAN+rVV10": [0.69, 0.69, 8.6, 9.7, 10.4], "optB88-vdW": [0.73, 0.73, 8.2, 9.4, 10.1], "RPBE": [-0.22, 0.0, 13.0, 13.1, 13.1], "log10_prefactor": 15.7}, {"step": "Ti* → Ti(s)", "reaction_energy_eV": {"rev-vdW-DF2": -1.12, "r²SCAN+rVV10": -0.99, "optB88-vdW": -1.12, "RPBE": -1.08}}, {"step": "1/2 Ti(s) + Si* → 1/2 TiSi2(s)", "times": "2", "reaction_energy_eV": {"rev-vdW-DF2": -1.04, "r²SCAN+rVV10": -1.15, "optB88-vdW": -0.98, "RPBE": -1.05}}]}]}, "competing_reactions": {"fastest_steps_of_each_reactant_and_ligand": {"Ti(C6H6)2*": [{"step": "Ti(C6H6)2* → Ti(cyclo[CCHCHCHCHCH])(C6H6)* + H*", "values": "as above"}, {"step": "Ti(C6H6)2* → Ti(C6H6)2(g)", "rev-vdW-DF2": [1.03, 1.03, 6.4, 8.1, 9.3], "r²SCAN+rVV10": [1.09, 1.09, 5.7, 7.5, 8.8], "optB88-vdW": [1.11, 1.11, 5.5, 7.4, 8.7], "RPBE": [-0.09, 0.0, 13.0, 13.1, 13.1], "log10_prefactor": 17.1}, {"step": "Ti(C6H6)2* → Ti(C6H6)* + C6H6*", "note": "Its top is the highest of several saddles.", "rev-vdW-DF2": [-0.76, 0.58, 6.1, 7.2, 7.9], "r²SCAN+rVV10": [-0.77, 0.6, 6.0, 7.0, 7.8], "optB88-vdW": [-0.79, 0.55, 6.5, 7.5, 8.1], "RPBE": [-0.53, 1.05, 1.2, 3.1, 4.4], "bonds_at_the_saddle": "Ti–C 2.35 Å", "log10_prefactor": 12.3}], "SiH4*": [{"step": "SiH4* → SiH3* + H*", "values": "as above"}, {"step": "SiH4* → SiH4(g)", "rev-vdW-DF2": [1.13, 1.13, 4.7, 6.7, 8.1], "r²SCAN+rVV10": [1.2, 1.2, 4.1, 6.2, 7.6], "optB88-vdW": [1.04, 1.04, 5.8, 7.6, 8.8], "RPBE": [0.48, 0.48, 11.7, 12.5, 13.0], "log10_prefactor": 16.7}], "H2*": [{"step": "H2* → H2(g)", "values": "as above"}, {"step": "H2* → 2 H*", "values": "as above"}], "C6H6*": [{"step": "C6H6* → C6H6(g)", "values": "as above"}, {"step": "C6H6* → cyclo[CCHCHCHCHCH]* + H*", "rev-vdW-DF2": [0.13, 1.19, 1.9, 3.8, 5.2], "r²SCAN+rVV10": [0.13, 1.24, 1.4, 3.4, 4.8], "optB88-vdW": [0.23, 1.24, 1.4, 3.4, 4.8], "RPBE": [0.58, 1.13, 2.6, 4.4, 5.7], "bonds_at_the_saddle": "C–H 1.72 Å", "log10_prefactor": 14.3}]}, "the_precursor_alone": {"about": "One dose and purge of the precursor on the clean face at 400 °C, in rev-vdW-DF2's simulation.", "gases_given_off_less_taken_up_per_nm2": {"H2(g)": 3.9, "Ti(C6H6)2(g)": -1.7, "C2H2(g)": 0.026, "C6H6(g)": 0.025}, "left_on_each_nm2": {"Ti(cyclo[CCHCHCHCHCH])*": 1.7, "CCHCHCHCC*": 1.3, "CCC*": 0.71, "Si*": 0.31}, "one_of_its_routes": "Ti(C6H6)2(g) → Ti(cyclo[CCHCHCHCHCH])* + CCHCHCHCC* + 2 H2(g)", "steps": [{"step": "Ti(C6H6)2(g) → Ti(C6H6)2*", "values": "as above"}, {"step": "Ti(C6H6)2* → Ti(cyclo[CCHCHCHCHCH])(C6H6)* + H*", "values": "as above"}, {"step": "Ti(cyclo[CCHCHCHCHCH])(C6H6)* → Ti(C6H6)* + cyclo[CCHCHCHCHCH]*", "values": "as above"}, {"step": "Ti(C6H6)* → Ti(cyclo[CCHCHCHCHCH])* + H*", "values": "as above"}, {"step": "cyclo[CCHCHCHCHCH]* → cyclo[CCCHCHCHCH]* + H*", "values": "as above"}, {"step": "cyclo[CCCHCHCHCH]* → CCHCHCHCHC*", "values": "as above"}, {"step": "CCHCHCHCHC* → CCHCHCHCC* + H*", "values": "as above"}, {"step": "2 H* → H2*", "times": "2", "values": "as above"}, {"step": "H2* → H2(g)", "times": "2", "values": "as above"}]}, "by_thermodynamics": {"about": "Each reactant's most favourable overall reaction by itself or with the film, whatever its rate, among the calculated solids and this network's gases, by rev-vdW-DF2's free energy at 300 °C.", "Ti(C6H6)2": {"reaction": "22 TiSi(s) + Ti(C6H6)2(g) → 11 TiSi2(s) + 12 TiC(s) + 6 H2(g)", "electronic energy, and free energy at 200, 300 and 400 °C with each gas at 1 bar, in eV": {"rev-vdW-DF2": [-7.41, -11.7, -12.28, -12.86], "r²SCAN+rVV10": [-7.01, -11.31, -11.89, -12.47], "optB88-vdW": [-7.1, -11.39, -11.97, -12.55], "RPBE": [-2.75, -7.04, -7.62, -8.2]}, "agreement": "The functionals agree on the sign at 300 °C, where they differ by up to 4.66 eV, or 43% of its mean size."}, "SiH4": {"reaction": "TiSi(s) + SiH4(g) → TiSi2(s) + 2 H2(g)", "electronic energy, and free energy at 200, 300 and 400 °C with each gas at 1 bar, in eV": {"rev-vdW-DF2": [-0.32, -0.86, -0.96, -1.06], "r²SCAN+rVV10": [-0.2, -0.74, -0.84, -0.94], "optB88-vdW": [-0.1, -0.64, -0.74, -0.84], "RPBE": [-0.08, -0.61, -0.71, -0.82]}, "agreement": "The functionals agree on the sign at 300 °C, where they differ by up to 0.25 eV, or 31% of its mean size."}, "H2": "none"}, "decomposition_in_the_gas": {"method": "Single points in Gaussian bases in our DFT code, on PBE0-D3(BJ) structures, for the single steps that a search with the learned potential OrbMol-v2 found likeliest. Saddles have transition-state theory's rates, and bonds that break without one a ceiling, from rejoining at every collision. The rates are for 10 Pa of the vapour in 100 Pa of N2, and are forward ones alone, so less is lost where the products rejoin. Surfaces, chains and routes of several steps aren't counted, and can be far faster. Against 5 measured rates of silanes' and aluminium alkyls' eliminations at high pressure, the rates were off by a mean factor of 18.1 in ωB97M-V, 19.8 in PBE0-D3(BJ) and 86.0 in r²SCAN-D4. As free-energy barriers, in ωB97M-V, 8 differences between them of over 0.2 eV (0.68 on average) were 29% off, and 100% had the right sign. So ωB97M-V missed our pass mark (tenfold, with differences under 50% off and 85% right in sign). No transition metal's rate was checked, nor the slowing at low pressure. These rates aren't in the simulation.", "Ti(C6H6)2": {"fastest_at_400_°C": "Ti(C6H6)2 → Ti(C6H6) + C6H6", "doubts": ["Some of these results are doubtful; see the notes after them."], "log10 of a ceiling on the calculated channels' forward rate per second at 200, 300 and 400 °C": {"ωB97M-V": [-10.7, -5.3, -1.5], "PBE0-D3(BJ)": [-13.1, -7.3, -3.2], "r²SCAN-D4": [-14.2, -8.2, -4.0], "ωB97M(2)": [-18.5, -11.7, -7.0], "CCSD(T)": [-18.9, -12.1, -7.3]}, "notes_on_the_results": {"doubts": ["The fastest channel, Ti(C6H6)2 → Ti(C6H6) + C6H6, needs a change of spin, so its real rate may be lower by many powers of ten.", "ωB97M-V's energy of Ti(C6H6)2 → Ti(C6H6) + C6H6 is 75 kJ/mol below CCSD(T)'s 360 (both electronic), so the main value is unsure.", "The energy of Ti(C6H6)2 → Ti(C6H6) + C6H6 by ωB97M(2) lies 39 kJ/mol outside the other functionals' 286 to 318 (all electronic). Either side may be wrong."]}}, "SiH4": {"fastest_at_400_°C": "SiH4 → SiH2 + H2", "doubts": ["This molecule is one of the check's. At 837 °C and high pressure, ωB97M-V's rate for single molecules is 7.4 times too slow."], "log10 of the calculated channels' forward rate per second at 200, 300 and 400 °C": {"ωB97M-V": [-13.9, -9.4, -6.3], "PBE0-D3(BJ)": [-14.8, -10.2, -6.9], "r²SCAN-D4": [-15.2, -10.5, -7.2], "ωB97M(2)": [-14.9, -10.2, -7.0], "CCSD(T)": [-14.4, -9.8, -6.7]}}, "H2": {"fastest_at_400_°C": "H2 → 2 H", "log10 of a ceiling on the calculated channels' forward rate per second at 200, 300 and 400 °C": {"ωB97M-V": [-39.8, -31.6, -25.8], "PBE0-D3(BJ)": [-38.0, -30.1, -24.5], "r²SCAN-D4": [-39.4, -31.3, -25.6], "ωB97M(2)": [-39.8, -31.6, -25.8], "CCSD(T)": [-40.2, -31.9, -26.1]}}}}, "simulated_growth": {"about": "Simulated every 25 °C. Growth is the metal's atoms a nm² in the last cycle, and counts from 0.15. It's unlimited, as in chemical vapour deposition, if it's over 30 or if a dose of the precursor by itself still deposits over a quarter as much after 200 to 1,900 s of it, on the shared steps, which lack any traps or routes that this cycle's add. That deposit may then still be changing, by tenfold or more. What one reactant deposits otherwise is named at about that share, and etching is a net loss of the metal. Such rates assume an endless supply of gas. Self-limited growth needn't be saturated, since the cycle may clear the residues that stop a reactant by itself. A window is where growth is self-limited, the metal's share of the deposit is within 9 at.% of the film's, the precursor doesn't go on depositing with its residues, and no foreign solid is named. One is named only if it's favoured at the end of every dose (in unlimited growth, of the precursor's), among the elements and the incomplete set of compounds, nearly all binary, that were calculated. The face also has to hold over one atom a nm² of each of its foreign elements, even if only in whole ligands, so a solid may be favoured within a window too. Of several, the one that gains most for each of its atoms is named, though another may be more stable. All four functionals put every checked deposition from a halide, a carbonyl or RuO4 too far uphill, by about half of its enthalpy's mean size, so a lack of growth, or etching, may be false even where they agree.", "doubt": "The precursor's carbon has no sink in the model's main runs, so any that stays shuts the face, and limits the growth by assumption. A lack of deposition by the precursor alone, or a window's upper end, is therefore no sign that it's stable. In the other limit, if its carbon can also become graphite with no barrier, which may be too easy, the precursor alone first goes on depositing at 425 °C in rev-vdW-DF2. Only bare C atoms and chains become graphite, so any other fragments can jam the face, and delay that by over 100 K.", "rev-vdW-DF2": {"outcomes": {"50 to 375 °C": "no growth of TiSi, with solid SiC favoured", "400 to 425 °C": "self-limited growth, off the film's composition, with solid SiC favoured", "450 °C": "self-limited growth, off the film's composition, with solid C favoured", "475 to 600 °C": "self-limited growth, off the film's composition, with solid SiC favoured", "625 to 650 °C": "self-limited growth, off the film's composition"}, "°C": [100, 150, 200, 250, 300, 350, 400], "Ti in a cycle": [0, 0, 0, 0, 0, 0.016, 0.25], "Si in a cycle": [0, 0, 0, 0, 0, 0.033, 0.5], "Ti from the precursor alone, with no sink for its carbon": [0, 0, 0, 0, 0, 0, 0.015], "Ti from the precursor alone, if its residues can form solids, and its carbon graphite, with no barrier": [0, 0, 0, 0, 0, 0, 0.042], "C left in broken ligands by its first dose": [21, 21, 21, 21, 21, 21, 20], "at_375_°C_where_the_cycles_give_no_growth": {"left_on_each_nm2": {"Si*": 15, "Ti(cyclo[CCHCHCHCHCH])*": 2.8, "CCC*": 0.17}, "most_limiting_step": "Ti(cyclo[CCHCHCHCHCH])* → Ti* + cyclo[CCHCHCHCHCH]*, in the dose and purge of SiH4. Its barrier on the bare face is 2.17 eV. Made ten times faster both ways, it raises the growth a few cycles later from 0.069 to 0.37, the most of 28 tried that pile up no residue. Over the last 20 of 200 more cycles the mean growth is 0.37 with that haste, and 0.069 without. It makes a bare adatom, which real growth may not need."}}, "r²SCAN+rVV10": {"outcomes": {"50 to 350 °C": "no growth of TiSi, with solid SiC favoured", "375 to 425 °C": "self-limited growth, off the film's composition, with solid SiC favoured", "450 to 650 °C": "self-limited growth, off the film's composition"}, "°C": [100, 150, 200, 250, 300, 350, 400], "Ti in a cycle": [0, 0, 0, 0, 0, 0.046, 0.53], "Si in a cycle": [0, 0, 0, 0, 0, 0.093, 1.1], "Ti from the precursor alone, with no sink for its carbon": [0, 0, 0, 0, 0, 0, 0.018], "Ti from the precursor alone, if its residues can form solids, and its carbon graphite, with no barrier": [0, 0, 0, 0, 0, 0, 0.06], "C left in broken ligands by its first dose": [16, 21, 21, 21, 21, 21, 20], "at_350_°C_where_the_cycles_give_no_growth": {"left_on_each_nm2": {"Si*": 15, "Ti(cyclo[CCHCHCHCHCH])*": 2.9}, "most_limiting_step": "Ti(C6H6)* → Ti* + C6H6*, in the dose and purge of H2. Its barrier on the bare face is 1.74 eV. Made ten times faster both ways, it raises the growth a few cycles later from 0.046 to 0.3, the most of 33 tried that pile up no residue. Over the last 20 of 200 more cycles the mean growth is 0.3 with that haste, and 0.046 without. It makes a bare adatom, which real growth may not need."}}, "optB88-vdW": {"outcomes": {"50 to 300 °C": "no growth of TiSi, with solid SiC favoured", "325 to 375 °C": "self-limited growth, off the film's composition, with solid SiC favoured", "400 to 425 °C": "self-limited growth, off the film's composition", "450 to 550 °C": "self-limited growth, off the film's composition, with solid SiC favoured", "575 to 650 °C": "self-limited growth, off the film's composition"}, "°C": [100, 150, 200, 250, 300, 350, 400], "Ti in a cycle": [0, 0, 0, 0, 0.051, 0.64, 1.7], "Si in a cycle": [0, 0, 0, 0, 0.1, 1.2, 3.1], "Ti from the precursor alone, with no sink for its carbon": [0, 0, 0, 0, 0, 0.02, 0], "Ti from the precursor alone, if its residues can form solids, and its carbon graphite, with no barrier": [0, 0, 0, 0, 0, 0.062, 0.97], "C left in broken ligands by its first dose": [20, 21, 21, 21, 20, 20, 20], "at_300_°C_where_the_cycles_give_no_growth": {"left_on_each_nm2": {"Si*": 14, "Ti(cyclo[CCHCHCHCHCH])*": 2.9}, "most_limiting_step": "Ti(C6H6)* → Ti* + C6H6*, in the dose and purge of H2. Its barrier on the bare face is 1.64 eV. Made ten times faster both ways, it raises the growth a few cycles later from 0.051 to 0.36, the most of 25 tried that pile up no residue. Over the last 20 of 200 more cycles the mean growth is 0.35 with that haste, and 0.051 without. It makes a bare adatom, which real growth may not need."}}, "RPBE": {"outcomes": {"50 to 650 °C": "no growth of TiSi"}, "°C": [100, 150, 200, 250, 300, 350, 400], "Ti in a cycle": [0, 0, 0, 0, 0, 0, 0], "Si in a cycle": [0, 0, 0, 0, 0, 0, 0], "Ti from the precursor alone, with no sink for its carbon": [0, 0, 0, 0, 0, 0, 0], "Ti from the precursor alone, if its residues can form solids, and its carbon graphite, with no barrier": [0, 0, 0, 0, 0, 0, 0], "C left in broken ligands by its first dose": [0, 0, 0, 0, 0, 0, 0], "at_400_°C_where_the_cycles_give_no_growth": {"left_on_each_nm2": {"Si*": 14}, "most_limiting_step": "Ti(C6H6)2* → Ti(C6H6)* + C6H6*, in the dose and purge of Ti(C6H6)2. Its barrier on the bare face is 1.05 eV. Made ten times faster both ways, it raises the growth a few cycles later from 1.2e-08 to 7.9e-08, the most of 29 tried that pile up no residue. Over the last 20 of 200 more cycles the mean growth is 7.9e-08 with that haste, and 1.2e-08 without."}}, "rev-vdW-DF2, if every adsorbate crowds every other": {"50 to 175 °C": "no growth of TiSi", "200 to 375 °C": "no growth of TiSi, with solid SiC favoured", "400 to 650 °C": "no growth of TiSi"}}, "one_simulated_cycle": {"about": "Cycle 21 of rev-vdW-DF2's simulation at 400 °C, on each nm². Only the largest amounts are given.", "doses": [{"dose": "Ti(C6H6)2", "gases_given_off_less_taken_up": {"H2(g)": 0.72, "Ti(C6H6)2(g)": -0.25, "C2H2(g)": 0.0094}, "left_after_its_purge": {"Si*": 15, "Ti(cyclo[CCHCHCHCHCH])*": 2.5, "CCC*": 0.62, "CCHCHCHCC*": 0.15}, "change_in_solids": {"TiSi2(s)": 0.036}}, {"dose": "SiH4", "gases_given_off_less_taken_up": {"H2(g)": 1.1, "SiH4(g)": -0.5, "C2H2(g)": 0.0086}, "left_after_its_purge": {"Si*": 15, "Ti(cyclo[CCHCHCHCHCH])*": 2.5, "CCC*": 0.73, "CCHCHCHCC*": 0.16}, "change_in_solids": {"TiSi2(s)": 0.075}}, {"dose": "H2", "gases_given_off_less_taken_up": {"H2(g)": -1.2, "C6H6(g)": 0.44, "CH4(g)": 0.16, "C2H4(g)": 0.053, "C2H2(g)": 0.011}, "left_after_its_purge": {"Si*": 15, "Ti(cyclo[CCHCHCHCHCH])*": 2.3, "CCC*": 0.35}, "change_in_solids": {"TiSi2(s)": 0.14}}]}, "simulated_window_up_to_400_°C": {"rev-vdW-DF2": "none", "r²SCAN+rVV10": "none", "optB88-vdW": "none", "RPBE": "none", "agreement": "No functional has one.", "rev-vdW-DF2, if every adsorbate crowds every other": "none", "self-limited growth, without the window's other conditions": {"rev-vdW-DF2": "400 °C", "r²SCAN+rVV10": "375 to 400 °C", "optB88-vdW": "325 to 400 °C", "RPBE": "none"}}}